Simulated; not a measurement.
{"series": "Guests put into the same voids of amorphous Pd₈₀Si₂₀, in which only the guest changes", "guest": "K", "host": "amorphous Pd₈₀Si₂₀", "what": "One extra K atom, put in turn into each cell's roomiest void and the roomiest that lies 4.5 Å or more from that, and the lowest way that was found out of the place in which it comes to rest. That can be the site of a host atom, which it has pushed away. These are single hops, often uphill or with neighbours moving too, and not a path across the film.", "method": "Plane-wave PAW DFT in our DFT code, in neutral cells at the host's own lattice, with a Gaussian smearing of 0.1 eV and no vibrational terms. r²SCAN relaxed the atoms to about 0.025 eV/Å, and ran climbing-image elastic bands to 0.06, at the one k-point (¼, ¼, ¼) and without the program's default test that a top has only one unstable direction. Its energies are single points with a search for lower electronic states, on a shifted 2×2×2 mesh, with a smooth cutoff centred on 510 eV, and are extrapolated to no smearing. PBEsol and RPBE have the same structures, scaled to the host's volume in that functional, with no relaxation or search of their own, so a very low barrier can come out negative. They start from r²SCAN's state, or for a foreign guest from V to Ni afresh, with a moment on it.", "search": "The learned potential PET-MAD-S 1.6 let the guest fall, up to six times, to any lower state that it found within 2 Å or behind a barrier under 0.3 eV. It then pulled it in up to 16 directions until it rested in a well 2 Å or more away, and relaxed up to six of those paths. r²SCAN ran up to four of the lowest. From r²SCAN's start, another learned potential then made bands to up to 32 points around the guest, and r²SCAN ran up to three of the lowest. Where r²SCAN met a lower start, both searches proposed again from there, for up to six rounds in all. r²SCAN's lowest band from the last start that moves the guest 1.8 Å or more is given, with any that ends in a well preferred.", "definitions": "The solution energy is the cell's with the guest, less the host's and that of an atom of the guest's element. Where the host relaxed to a lower state once the guest was taken out, that state is the reference (host_settled_by_eV). The barrier is the path's top over its start, and the top over the element is the sum of those two. Any settling of the glass along the path counts in its top and end. An element's reference is its crystal, relaxed in each functional: body-centred cubic K. A rate is (kT/h) exp(−barrier/kT), with that prefactor assumed, for a guest that is already at the start. It ignores the hop back, and so is no rate of diffusion. Neighbours lie within 0.45 Å of the sum of the two covalent radii. Charges and volumes are Bader's, and are null where the program warned of unstable basins at or beside the guest, and for Be, whose charges proved erratic. Moments are Hirshfeld's, and in a host that is otherwise no magnet a small one on the cell alone may be an artefact. atoms_near lists those within 3.6 Å of the guest, by their x, y and z from it in Å. band is at the one k-point, and gives each image's distance of the guest from its start in Å, and its energy in eV. Of the other bands, an unfinished one was usually stopped as too high, so its top is no saddle, and one to no well ends under 0.05 eV below its top. band's_warnings are the program's own codes. estimated_change_at_a_relaxed_volume_eV comes from the pressures and the bulk modulus, and isn't included in any value.", "lab_check": "This missed its check. In 16 scored cases in Pd–Cu–Si and Fe–Ni–B glasses, the main method's mean barrier was on average 58% from the measured activation energy of diffusion (as tabulated by Faupel et al., Rev. Mod. Phys., 2003), and too low in all, where our mark was 25%. So these single hops' barriers and rates shouldn't be taken for those of long-range diffusion. Changes between guests in one glass were off by a mean of 0.84 eV, or 95% of their measured size, and 29 of the 45 over 0.3 eV had the right sign. No solution energy was checked.", "known_errors": "Sites differ, so in nitrides and carbides a case's mean solution energy has a standard error of about 0.24 eV (34% of its typical size), and its mean barrier one of 0.23 eV (18%). In other hosts those are 0.16 eV (26%) and 0.18 eV (16%). A missed path leaves a barrier too high, and a missed site leaves a solution energy too high and usually its barrier too low. A settling of the glass that no run exposed counts as binding, and leaves a solution energy too low. The later rounds of the search lowered the first round's top by over 0.1 eV in 161 of 791 voids. In 5% of hops the motion across the top is chiefly the host's, so the barrier of the guest's own step may differ. In 15 cases, a search twice as hard from another seed moved 90 solution energies by a mean of 0.24 eV (31% of their mean size): 22 down and 14 up by over 0.1 eV, and at worst by 2.0. It moved 88 barriers by a mean of 0.29 eV (22% of their mean size): 22 down and 24 up by over 0.1 eV, and at worst by 2.5. It moved those 15 cases' mean barriers by a mean of 0.16 eV (12% of their mean size). Going from the one k-point to the mesh moved 1309 barriers of voids and vacancies by a mean of 0.05 eV (5% of their mean size), and a 3×3×3 mesh then moved 16 voids' barriers by a mean of 0.02 eV (1% of their mean size). VASP's r²SCAN, on the same structures, differed from 23 barriers by a mean of 0.005 eV (0.5% of their mean size). The test of a top's order left 13 voids' barriers unchanged, 12 of them in metallic glasses. Three more, in trial cells of nitrides, gave no comparison, as the repeat found a lower start. No larger cell was tried.", "the_host": {"cells": "3 periodic cells with no surface, chosen from four or five for a low energy and no strong Bragg peak, though so small a cell can be partly ordered or demixed. Learned potentials quenched them from the melt (NEP89, under 1 GPa, at about 2 and 8 K/ps). The learned PET-MAD-S 1.6 annealed each briefly and kept whichever of 490 or more local disturbances, swaps of unlike atoms among them, lowered it, and r²SCAN relaxed it to about zero stress. Such a glass can still settle further, and a deposited film can be more porous, less pure or crystalline.", "atoms_in_a_cell": {"Pd": 80, "Si": 20}, "in_r²SCAN_without_spin": {"density_g_cm3": 10.2, "one_cell's_rough_bulk_modulus_GPa": 170, "states_at_the_Fermi_level_per_eV_and_atom": 0.42, "mean_Bader_charges_e": {"Pd": -0.27, "Si": 1.08}}}, "over_the_voids": {"solution_energy_eV": {"count": 6, "mean": {"r²SCAN": 1.72, "PBEsol": 2.02, "RPBE": 1.81}, "r²SCAN's_range": [1.52, 1.96], "r²SCAN's_standard_error": 0.08, "methods'_agreement_beyond_0.05_eV": {"on_each_member's_sign": {"agree": 6, "disagree": 0}, "on_each_pair's_order": {"agree": 11, "disagree": 0, "too_close_to_tell": 4}}}, "barrier_eV": {"count": 6, "mean": {"r²SCAN": 1.29, "PBEsol": 1.31, "RPBE": 1.23}, "r²SCAN's_range": [0.84, 1.67], "r²SCAN's_standard_error": 0.13, "methods'_agreement_beyond_0.05_eV": {"on_each_member's_sign": {"agree": 6, "disagree": 0}, "on_each_pair's_order": {"agree": 12, "disagree": 1, "too_close_to_tell": 2}}}, "top_over_the_element_eV": {"count": 6, "mean": {"r²SCAN": 3.01, "PBEsol": 3.33, "RPBE": 3.05}, "r²SCAN's_range": [2.45, 3.57], "r²SCAN's_standard_error": 0.15, "methods'_agreement_beyond_0.05_eV": {"on_each_member's_sign": {"agree": 6, "disagree": 0}, "on_each_pair's_order": {"agree": 13, "disagree": 1, "too_close_to_tell": 1}}}}, "voids": [{"cell": 1, "took_the_site_of_a_host_atom": "Pd", "solution_energy_eV": {"r²SCAN": 1.52, "PBEsol": 1.77}, "barrier_eV": {"r²SCAN": 1.67, "PBEsol": 1.93, "RPBE": 1.48}, "top_over_the_element_eV": {"r²SCAN": 3.18, "PBEsol": 3.7, "RPBE": 3.08}, "end_over_start_eV": {"PBEsol": 1.61, "RPBE": 1.25}, "log10_of_the_hop's_rate_per_s": {"100 °C": {"r²SCAN": -9.6, "PBEsol": -13.2, "RPBE": -7.2, "spread": 6.0}, "400 °C": {"r²SCAN": 0.7, "PBEsol": -1.3, "RPBE": 2.0, "spread": 3.3}}, "in_r²SCAN": {"start's_distance_from_the_void_Å": 2.2, "at_the_start": {"neighbours": {"Pd": {"count": 12, "shortest_Å": 2.74, "mean_Å": 3.1}, "Si": {"count": 1, "shortest_Å": 3.04, "mean_Å": 3.04}}, "charge_e": 0.66, "volume_Å³": 14.6, "moment_μB": 0.0}, "host_atoms_displaced_over_1_Å_at_the_start": {"Pd": 3, "Si": 1}, "rise_in_the_cell's_pressure_on_insertion_GPa": 3.67, "estimated_change_at_a_relaxed_volume_eV": {"solution_energy": -0.37, "barrier": -0.29}, "at_the_top": {"neighbours": {"Pd": {"count": 14, "shortest_Å": 2.78, "mean_Å": 3.21}, "Si": {"count": 2, "shortest_Å": 3.17, "mean_Å": 3.19}}, "charge_e": 0.69, "volume_Å³": 15.2, "moment_μB": 0.0, "atoms_near": "Pd 0.51 -2.36 -1.38; Pd -1.04 2.24 1.48; Pd -0.03 -1.46 2.64; Pd 2.34 0.77 -1.82; Pd 1.30 2.78 0.08; Pd -1.86 0.70 -2.35; Pd -1.95 -2.32 0.83; Pd 1.07 1.02 2.79; Si -1.58 2.63 -0.81; Si 0.22 -3.08 0.87; Pd 2.90 -0.52 1.37; Pd 0.20 2.39 -2.35; Pd -2.59 -0.19 2.30; Pd 0.54 -0.42 -3.41; Pd -1.93 -2.02 -2.21"}, "moving_most_across_the_top": "Si, 3.2 Å from the guest", "at_the_end": {"neighbours": {"Pd": {"count": 14, "shortest_Å": 2.95, "mean_Å": 3.23}, "Si": {"count": 2, "shortest_Å": 3.17, "mean_Å": 3.19}}, "charge_e": 0.7, "volume_Å³": 15.5, "moment_μB": 0.0}, "jump_Å": 2.25, "neighbours_left_behind": 6, "other_atoms_that_moved_over_1_Å": ["Pd 1.7", "Si 1.7", "Si 1.6", "Pd 1.5", "Si 1.5", "Pd 1.4", "Pd 1.4", "Pd 1.4", "Pd 1.3", "Si 1.3", "Pd 1.2", "Si 1.2", "Pd 1.2", "Pd 1.1", "Pd 1.1", "Pd 1.1", "Pd 1.0", "Si 1.0", "Pd 1.0", "Pd 1.0"], "band": [[0.0, 0.0], [0.6, 0.08], [0.9, 0.49], [1.2, 0.94], [1.4, 1.23], [1.15], [1.8, 1.26], [1.9, 1.48], [2.1, 1.67], [2.1], [2.2, 1.32]], "other_bands'_tops_eV": ["1.71", "1.72"], "moved_with_spin": false, "rise_in_the_cell's_pressure_from_start_to_top_GPa": 1.23}}, {"cell": 1, "took_the_site_of_a_host_atom": "Pd", "solution_energy_eV": {"r²SCAN": 1.69, "PBEsol": 1.9, "RPBE": 1.77}, "end_over_start_eV": {"PBEsol": 0.1, "RPBE": 0.04}, "log10_of_the_hop's_rate_per_s": {"100 °C": {"r²SCAN": -3.0, "PBEsol": -4.3, "RPBE": -2.6, "spread": 1.7}, "400 °C": {"r²SCAN": 4.3, "PBEsol": 3.6, "RPBE": 4.6, "spread": 1.0}}, "in_r²SCAN": {"start's_distance_from_the_void_Å": 2.1, "at_the_start": {"neighbours": {"Pd": {"count": 14, "shortest_Å": 2.86, "mean_Å": 3.24}, "Si": {"count": 3, "shortest_Å": 3.09, "mean_Å": 3.32}}, "charge_e": 0.68, "volume_Å³": 15.1, "moment_μB": 0.0}, "host_atoms_displaced_over_1_Å_at_the_start": {"Pd": 11, "Si": 3}, "rise_in_the_cell's_pressure_on_insertion_GPa": 3.7, "estimated_change_at_a_relaxed_volume_eV": {"solution_energy": -0.37, "barrier": -0.01}, "at_the_top": {"neighbours": {"Pd": {"count": 11, "shortest_Å": 2.69, "mean_Å": 3.0}, "Si": {"count": 4, "shortest_Å": 3.09, "mean_Å": 3.22}}, "charge_e": 0.64, "volume_Å³": 13.6, "moment_μB": 0.0, "atoms_near": "Pd 2.44 -0.98 -0.57; Pd -2.67 -0.36 -0.09; Pd 0.41 -2.30 1.68; Pd -1.04 -0.11 2.69; Pd 0.44 -1.59 -2.48; Pd 0.69 2.64 1.21; Pd -1.21 1.29 -2.44; Pd 1.70 0.34 2.49; Si 2.59 1.62 0.45; Si -1.83 -1.05 -2.29; Si -0.90 2.95 -0.53; Pd 1.28 2.44 -1.50; Pd -0.90 -2.96 -0.61; Pd -2.16 2.27 1.68; Si 2.70 -1.60 1.71"}, "moving_most_across_the_top": "Pd, 5.1 Å from the guest", "at_the_end": {"neighbours": {"Pd": {"count": 14, "shortest_Å": 2.83, "mean_Å": 3.21}, "Si": {"count": 2, "shortest_Å": 3.15, "mean_Å": 3.16}}, "charge_e": 0.67, "volume_Å³": 14.9, "moment_μB": 0.0}, "jump_Å": 3.03, "neighbours_left_behind": 9, "other_atoms_that_moved_over_1_Å": ["Pd 3.7", "Pd 3.1", "Pd 2.8", "Si 2.5", "Si 1.8", "Si 1.6", "Pd 1.6", "Pd 1.5", "Pd 1.5", "Si 1.4", "Si 1.4", "Si 1.3", "Pd 1.3", "Pd 1.3", "Si 1.1", "Pd 1.1", "Pd 1.1", "Si 1.1", "Pd 1.0", "Pd 1.0"], "band": [[0.0, 0.0], [0.1, 0.59], [1.2, 1.36], [1.8, 1.07], [2.1, 1.13], [2.1, 1.34], [2.6], [2.9, 1.41], [3.0, 1.07], [2.8, 0.8], [3.0, 0.34]], "moved_with_spin": false, "rise_in_the_cell's_pressure_from_start_to_top_GPa": 0.05}}, {"cell": 2, "solution_energy_eV": {"r²SCAN": 1.96, "PBEsol": 2.4, "RPBE": 2.08}, "barrier_eV": {"r²SCAN": 1.14, "PBEsol": 0.99, "RPBE": 1.09}, "top_over_the_element_eV": {"r²SCAN": 3.1, "PBEsol": 3.39, "RPBE": 3.17}, "end_over_start_eV": {"r²SCAN": -0.39, "PBEsol": -0.52, "RPBE": -0.3}, "log10_of_the_hop's_rate_per_s": {"100 °C": {"r²SCAN": -2.5, "PBEsol": -0.4, "RPBE": -1.8, "spread": 2.1}, "400 °C": {"r²SCAN": 4.6, "PBEsol": 5.8, "RPBE": 5.0, "spread": 1.2}}, "in_r²SCAN": {"start's_distance_from_the_void_Å": 1.5, "at_the_start": {"neighbours": {"Pd": {"count": 13, "shortest_Å": 2.82, "mean_Å": 3.17}, "Si": {"count": 3, "shortest_Å": 3.23, "mean_Å": 3.3}}, "charge_e": 0.68, "volume_Å³": 14.7, "moment_μB": 0.0, "atoms_near": "Pd 2.48 -0.27 1.31; Pd -1.40 1.51 2.01; Pd -2.58 -0.99 0.80; Pd 2.10 0.69 -1.90; Pd -0.67 -2.09 -1.97; Pd -2.53 1.65 -0.34; Pd -0.31 -3.09 0.50; Si 1.99 -2.48 0.53; Pd -0.35 3.24 0.10; Si 0.23 0.01 -3.25; Pd 2.21 2.43 0.24; Pd -0.49 2.21 -2.41; Si 0.83 2.53 2.13; Pd -2.16 0.13 -2.73; Pd 0.67 0.52 3.39"}, "host_atoms_displaced_over_1_Å_at_the_start": {"Pd": 3, "Si": 3}, "rise_in_the_cell's_pressure_on_insertion_GPa": 4.24, "estimated_change_at_a_relaxed_volume_eV": {"solution_energy": -0.49, "barrier": 0.04}, "at_the_top": {"neighbours": {"Pd": {"count": 11, "shortest_Å": 2.76, "mean_Å": 3.04}, "Si": {"count": 4, "shortest_Å": 3.24, "mean_Å": 3.39}}, "charge_e": 0.66, "volume_Å³": 14.2, "moment_μB": 0.0, "atoms_near": "Pd -0.74 1.08 2.44; Pd 2.24 -0.76 1.57; Pd -2.19 -1.68 0.82; Pd 0.20 -2.45 -1.53; Pd -1.56 -0.40 -2.45; Pd 0.22 1.75 -2.37; Pd 0.67 2.88 0.23; Pd 2.58 -0.95 -1.30; Pd -2.71 1.31 0.60; Si 0.85 -0.60 -3.07; Si 1.62 1.93 2.12; Pd 3.02 1.50 0.07; Si 2.04 -2.82 0.32; Si -0.80 -2.23 2.63"}, "moving_most_across_the_top": "Si, 3.5 Å from the guest", "at_the_end": {"neighbours": {"Pd": {"count": 13, "shortest_Å": 2.74, "mean_Å": 3.14}, "Si": {"count": 3, "shortest_Å": 3.34, "mean_Å": 3.43}}, "charge_e": 0.67, "volume_Å³": 14.7, "moment_μB": 0.0}, "jump_Å": 2.44, "neighbours_left_behind": 7, "other_atoms_that_moved_over_1_Å": ["Si 3.2", "Pd 2.0", "Pd 1.9", "Si 1.9", "Pd 1.8", "Pd 1.8", "Pd 1.8", "Pd 1.7", "Pd 1.7", "Pd 1.7", "Pd 1.7", "Pd 1.7", "Pd 1.7", "Pd 1.7", "Pd 1.7", "Pd 1.5", "Pd 1.5", "Pd 1.3", "Pd 1.3", "Pd 1.3", "Si 1.3", "Pd 1.3", "Pd 1.2", "Pd 1.2", "Si 1.2", "Pd 1.2", "Pd 1.2", "Si 1.2", "Pd 1.2", "Pd 1.2", "Pd 1.2", "Pd 1.2", "Si 1.2", "Pd 1.1", "Pd 1.1", "Pd 1.1", "Si 1.1", "Pd 1.1", "Pd 1.1", "Si 1.1", "Pd 1.0", "Si 1.0", "Pd 1.0"], "band": [[0.0, 0.0], [0.2, 0.61], [0.8, 0.85], [0.9, 1.1], [1.5, 0.51], [1.4, 0.21], [1.9, 0.41], [2.1, -0.25], [2.1, 0.02], [2.2, -0.19], [2.4, -0.71]], "other_bands'_tops_eV": ["1.42", "1.64 (unfinished)"], "moved_with_spin": false, "rise_in_the_cell's_pressure_from_start_to_top_GPa": -0.18}}, {"cell": 2, "took_the_site_of_a_host_atom": "Pd", "solution_energy_eV": {"r²SCAN": 1.62, "PBEsol": 1.88, "RPBE": 1.68}, "barrier_eV": {"r²SCAN": 1.29, "PBEsol": 1.28, "RPBE": 1.26}, "top_over_the_element_eV": {"r²SCAN": 2.9, "PBEsol": 3.17, "RPBE": 2.95}, "end_over_start_eV": {"r²SCAN": 0.45, "PBEsol": 0.56, "RPBE": 0.51}, "log10_of_the_hop's_rate_per_s": {"100 °C": {"r²SCAN": -4.5, "PBEsol": -4.4, "RPBE": -4.2, "spread": 0.3}, "400 °C": {"r²SCAN": 3.5, "PBEsol": 3.5, "RPBE": 3.7, "spread": 0.2}}, "in_r²SCAN": {"start's_distance_from_the_void_Å": 1.8, "at_the_start": {"neighbours": {"Pd": {"count": 15, "shortest_Å": 2.82, "mean_Å": 3.2}}, "charge_e": 0.66, "volume_Å³": 14.8, "moment_μB": 0.0, "atoms_near": "Pd -0.72 -1.72 -2.12; Pd 2.47 1.06 -0.91; Pd 0.35 2.76 0.77; Pd -2.19 1.02 1.62; Pd 2.23 0.34 1.91; Pd 0.21 -2.17 2.02; Pd -2.47 -1.64 0.33; Pd -0.54 0.85 -2.93; Pd 1.95 -2.48 -0.54; Pd -2.15 2.25 -0.82; Pd 1.86 -0.95 -2.77; Pd -2.99 -0.27 -1.92; Pd 0.68 2.99 -1.89"}, "host_atoms_displaced_over_1_Å_at_the_start": {"Pd": 4, "Si": 1}, "rise_in_the_cell's_pressure_on_insertion_GPa": 3.66, "estimated_change_at_a_relaxed_volume_eV": {"solution_energy": -0.37, "barrier": 0.0}, "at_the_top": {"neighbours": {"Pd": {"count": 14, "shortest_Å": 2.75, "mean_Å": 3.11}}, "charge_e": 0.64, "volume_Å³": 14.0, "moment_μB": 0.0, "atoms_near": "Pd -0.20 -0.63 2.67; Pd -2.18 -1.72 -0.09; Pd -1.64 1.80 1.44; Pd 2.42 -1.41 0.57; Pd 0.06 -1.91 -2.17; Pd 2.61 1.16 -0.54; Pd 0.73 1.01 -2.63; Pd 0.76 2.78 0.50; Pd -2.15 0.00 -2.20; Pd -1.56 2.48 -1.31; Pd 0.10 -3.26 0.12; Pd 2.81 0.87 2.05"}, "moving_most_across_the_top": "Pd, 2.8 Å from the guest", "at_the_end": {"neighbours": {"Pd": {"count": 13, "shortest_Å": 2.88, "mean_Å": 3.08}, "Si": {"count": 1, "shortest_Å": 3.53, "mean_Å": 3.53}}, "charge_e": 0.66, "volume_Å³": 14.6, "moment_μB": 0.0}, "jump_Å": 2.65, "neighbours_left_behind": 7, "other_atoms_that_moved_over_1_Å": ["Pd 2.5", "Pd 2.5", "Si 2.2", "Si 1.6", "Pd 1.5", "Pd 1.5", "Pd 1.4", "Pd 1.2", "Si 1.1", "Pd 1.1"], "band": [[0.0, 0.0], [0.3, 0.28], [0.7, 0.87], [0.9, 1.1], [1.1, 1.08], [1.8, 1.37], [2.2], [2.4, 1.37], [2.6, 0.88], [2.6, 0.71], [2.6, 0.53]], "other_bands'_tops_eV": ["2.23", "2.15 (unfinished)"], "moved_with_spin": false, "rise_in_the_cell's_pressure_from_start_to_top_GPa": -0.02}}, {"cell": 3, "took_the_site_of_a_host_atom": "Si", "solution_energy_eV": {"r²SCAN": 1.61, "PBEsol": 1.91, "RPBE": 1.69}, "barrier_eV": {"r²SCAN": 0.84, "PBEsol": 0.84, "RPBE": 0.87}, "top_over_the_element_eV": {"r²SCAN": 2.45, "PBEsol": 2.75, "RPBE": 2.56}, "end_over_start_eV": {"r²SCAN": 0.62, "PBEsol": 0.57, "RPBE": 0.67}, "log10_of_the_hop's_rate_per_s": {"100 °C": {"r²SCAN": 1.5, "RPBE": 1.1}, "400 °C": {"r²SCAN": 6.9, "PBEsol": 6.9, "RPBE": 6.6, "spread": 0.3}}, "in_r²SCAN": {"start's_distance_from_the_void_Å": 4.6, "at_the_start": {"neighbours": {"Pd": {"count": 15, "shortest_Å": 2.77, "mean_Å": 3.24}, "Si": {"count": 1, "shortest_Å": 3.41, "mean_Å": 3.41}}, "charge_e": 0.68, "volume_Å³": 15.1, "moment_μB": 0.0, "atoms_near": "Pd 0.12 2.02 -1.89; Pd 0.09 -2.29 1.57; Pd 2.07 -2.03 -0.34; Pd -2.54 1.13 0.96; Pd 1.64 2.44 0.59; Pd -2.04 -0.87 -2.25; Pd 2.08 -0.07 -2.41; Pd -2.49 -1.55 1.36; Pd -1.07 -0.03 3.09; Pd -1.07 3.11 0.39; Si 1.13 -0.72 3.14; Pd 0.38 -2.27 -2.52; Pd 3.41 0.21 0.31; Pd -1.52 -3.12 -0.65"}, "host_atoms_displaced_over_1_Å_at_the_start": {"Pd": 18, "Si": 8}, "rise_in_the_cell's_pressure_on_insertion_GPa": 3.96, "estimated_change_at_a_relaxed_volume_eV": {"solution_energy": -0.45, "barrier": 0.05}, "at_the_top": {"neighbours": {"Pd": {"count": 13, "shortest_Å": 2.71, "mean_Å": 3.1}, "Si": {"count": 1, "shortest_Å": 3.34, "mean_Å": 3.34}}, "charge_e": 0.64, "volume_Å³": 13.9, "moment_μB": 0.0}, "moving_most_across_the_top": "Pd, 2.8 Å from the guest", "at_the_end": {"neighbours": {"Pd": {"count": 13, "shortest_Å": 2.75, "mean_Å": 3.05}, "Si": {"count": 2, "shortest_Å": 3.18, "mean_Å": 3.23}}, "charge_e": 0.64, "volume_Å³": 13.6, "moment_μB": 0.0}, "jump_Å": 2.66, "neighbours_left_behind": 8, "other_atoms_that_moved_over_1_Å": ["Pd 2.3", "Pd 2.1", "Si 1.7", "Pd 1.4", "Si 1.3", "Pd 1.2"], "band": [[0.0, 0.0], [0.5, 0.49], [0.8, 0.47], [0.9, 0.38], [0.9, 0.36], [1.4, 0.59], [1.9, 0.86], [2.0, 0.79], [2.1, 0.79], [2.2, 0.68], [2.7, 0.6]], "other_bands'_tops_eV": ["0.94", "0.98"], "moved_with_spin": false, "rise_in_the_cell's_pressure_from_start_to_top_GPa": -0.22}}, {"cell": 3, "took_the_site_of_a_host_atom": "Pd", "solution_energy_eV": {"r²SCAN": 1.96, "PBEsol": 2.26, "RPBE": 2.07}, "barrier_eV": {"r²SCAN": 1.61, "PBEsol": 1.56, "RPBE": 1.54}, "top_over_the_element_eV": {"r²SCAN": 3.57, "PBEsol": 3.82, "RPBE": 3.62}, "end_over_start_eV": {"r²SCAN": 0.95, "PBEsol": 0.78, "RPBE": 0.94}, "log10_of_the_hop's_rate_per_s": {"100 °C": {"r²SCAN": -8.9, "PBEsol": -8.2, "RPBE": -8.0, "spread": 0.9}, "400 °C": {"r²SCAN": 1.1, "PBEsol": 1.4}}, "in_r²SCAN": {"start's_distance_from_the_void_Å": 1.9, "at_the_start": {"neighbours": {"Pd": {"count": 15, "shortest_Å": 2.79, "mean_Å": 3.31}, "Si": {"count": 2, "shortest_Å": 3.18, "mean_Å": 3.29}}, "charge_e": 0.69, "volume_Å³": 15.6, "moment_μB": 0.0}, "host_atoms_displaced_over_1_Å_at_the_start": {"Pd": 36, "Si": 11}, "rise_in_the_cell's_pressure_on_insertion_GPa": 4.22, "estimated_change_at_a_relaxed_volume_eV": {"solution_energy": -0.51, "barrier": 0.07}, "at_the_top": {"neighbours": {"Pd": {"count": 11, "shortest_Å": 2.59, "mean_Å": 2.94}, "Si": {"count": 1, "shortest_Å": 3.5, "mean_Å": 3.5}}, "charge_e": 0.63, "volume_Å³": 13.8, "moment_μB": 0.0, "atoms_near": "Pd -0.57 -1.82 1.75; Pd 0.32 1.46 -2.13; Pd 2.70 -0.01 -0.51; Pd 0.88 2.29 1.45; Pd -2.60 -1.29 -0.21; Pd -0.48 -1.26 -2.65; Pd -1.58 2.59 0.30; Pd -2.17 0.36 2.17; Pd -2.31 0.79 -1.91; Pd 2.04 -0.13 2.38; Pd 2.14 -2.43 0.81; Si -0.02 -3.50 0.01"}, "moving_most_across_the_top": "the guest", "at_the_end": {"neighbours": {"Pd": {"count": 14, "shortest_Å": 2.58, "mean_Å": 3.15}}, "charge_e": 0.64, "volume_Å³": 14.2, "moment_μB": 0.0}, "jump_Å": 3.05, "neighbours_left_behind": 10, "other_atoms_that_moved_over_1_Å": ["Pd 2.6", "Si 2.3", "Pd 1.8", "Pd 1.6", "Si 1.5", "Pd 1.3", "Pd 1.3", "Si 1.2", "Pd 1.1"], "band": [[0.0, 0.0], [0.5, 0.62], [0.8, 0.61], [0.8, 0.35], [0.9, 0.55], [1.4, 0.97], [1.5, 1.03], [1.8, 1.13], [2.4], [2.9, 1.23], [3.0, 0.96]], "other_bands'_tops_eV": ["1.45", "1.98 (unfinished)"], "moved_with_spin": false, "rise_in_the_cell's_pressure_from_start_to_top_GPa": -0.32}}], "run_times": ["a search for paths on the learned potential PET-MAD-S 1.6 (101 atoms): 6,163 s on 16 vCPUs (AMD EPYC).", "r²SCAN relaxations and elastic bands in our DFT code, for a guest in a void, 6 runs (101 atoms): 84 to 148 s each on one H100.", "searches for saddles and their ends with a learned potential, and not DFT, 6 runs (101 atoms): 3 to 16 s each on one shared H100.", "searches for lower electronic states, and single points in r²SCAN, PBEsol and RPBE, in our DFT code, 7 runs (100 to 101 atoms): 33 to 123 s each on one H100.", "r²SCAN relaxation of an element's crystal in our DFT code (1 atoms): 8 s on 8 vCPUs (AMD EPYC).", "PBEsol relaxation of an element's crystal in our DFT code (1 atoms): 7 s on 8 vCPUs (AMD EPYC).", "RPBE relaxation of an element's crystal in our DFT code (1 atoms): 8 s on 8 vCPUs (AMD EPYC).", "searches for lower electronic states, and single points in r²SCAN, PBEsol and RPBE, in our DFT code, 2 runs (100 atoms): 31 to 34 s each on one H200."]}